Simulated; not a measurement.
{"material": "amorphous SiO₂/largely crystalline HfO₂ with an oxide layer of 75% Ca and 25% Sn", "family": "dipole layers between amorphous silica and largely crystalline hafnia", "design": {"dopant": "Sn", "codopant": "Ca", "share": 75}, "added_cations_1e14_per_cm2": {"Ca": 5.44, "Sn": 1.81}, "method": "Learned potentials made this structure. NEP89 quenched the two films, and PET-MAD relaxed them, and then, with every mass set to 25 u, melted the middle of the stack at 5000 K, held it at 3200 K for 4.5 ps, cooled it to 1400 K in 9 ps and then to 100 K, and relaxed it. r²SCAN at 500 eV (PAW, Γ point, dipole correction) then relaxed it for up to 12 steps, towards 0.12 eV/Å. Atoms tagged 0 stayed where the potentials put them, and those tagged 2 moved as one body. The undoped stacks' and crystalline oxides' values were calculated beforehand in the DFT code, with the same PAW files. A threshold shift is the vacuum step of a blank, which is the same stack with a layer of HfO₂, less this stack's.", "check_against_measurements": "This method missed its check: for six elements, differences between mean shifts were 0.32 V off, where 0.25 was allowed and predicting no change gives 0.44. That supports a large change's direction, and not its size. The other quantities are unchecked. No measured shift was compared for Ca. No measured shift was compared for Sn.", "limits": "There is no silicon channel, gate metal or fixed charge, and the layer was put at the interface by hand. The potentials have no explicit long-range electrostatics. PET-MAD's energies favour large dipoles more than r²SCAN's do, so it probably exaggerates differences between layers. The slab's free faces can set its gap. The melt's height is fixed by an assumed volume for each oxide, which the added thickness mostly repeats.", "note": "This is one small glass. Its step scatters from glass to glass by 0.6 to 1.2 V, depending on the layer, so only the mean of many is a prediction. A state's shares are as the DFT code divides it among the atoms, and another division would give other shares.", "zero_of_the_shifts": "The blank only adds HfO₂ to HfO₂, which should shift nothing, yet its vacuum step lies 0.26 ± 0.05 V from that of the stack with no layer, for an unknown cause. So the zero of these shifts is unsure by about that much, and those from the blank were mostly more negative than the measured ones.", "threshold_shift_of_all_cells_V": {"mean": -0.666, "standard_error": 0.08, "cells": 123, "mean_from_the_stack_with_no_layer": -0.394}, "r2SCAN": {"vacuum_step_hafnia_less_silica_eV": -0.655, "slab_gap_eV": 3.654, "highest_filled_state_shares": {"O": 0.92, "Si": 0.01, "Hf": 0.05, "Ca": 0.01, "Sn": 0.0}, "lowest_empty_state_shares": {"O": 0.59, "Si": 0.03, "Hf": 0.07, "Ca": 0.03, "Sn": 0.28}, "threshold_shift_V": -1.268, "largest_force_left_eV_per_angstrom": 0.727, "dopants": {"Ca": {"effective_coordination_number": 4.81, "oxygen_bond_angstrom": 2.345, "share_of_its_oxygens_on_Si": 0.71, "share_of_its_oxygens_on_Hf": 0.38}, "Sn": {"effective_coordination_number": 4.92, "oxygen_bond_angstrom": 2.036, "share_of_its_oxygens_on_Si": 0.5, "share_of_its_oxygens_on_Hf": 0.62}}, "Si_O_Si_bridges": 42, "oxygens_on_one_Si": 13, "O_O_bonds": 0}, "structure_from_the_learned_potentials": {"cell_angstrom": [10.5, 10.5, 29.0], "elements": "O O O O O Si O Si O O O O Si O Si O Si O Si O O O O Si O Si Si Si O Si O O O Si O Si Si O Si Si O O Si O O Si O Si O O O O O O O Si Si O O O O Si O O O O O O Si O O Si O O O O Hf O Hf Hf Hf Hf O O O O O O O Hf O O O O O O Hf O Hf Hf O O O O O O Hf O O O O Hf O Hf O O O Hf O Hf O O O O Hf O O O O O Hf Hf Hf O O Hf Hf O O Hf O Hf Hf Hf O O Ca Ca O O Ca O Ca O Ca Sn O O Ca Sn O O", "tags": "111010001010100110011111111010010001111111010010001100111010000001000010112111222221212221211121221211112122112121212222221122122212111112112112111111111111111111", "positions_angstrom": [[4.844, 1.433, 10.617], [2.322, 7.772, 10.088], [6.66, 4.369, 11.006], [7.817, 4.798, 8.193], [0.1, 2.831, 12.751], [1.522, 1.25, 6.442], [5.402, 3.393, 7.936], [4.64, 0.647, 6.574], [7.948, 9.584, 9.983], [2.52, 8.545, 5.622], [4.267, 4.524, 9.982], [1.077, 5.396, 6.923], [4.476, 0.182, 9.729], [9.558, 6.74, 8.154], [8.636, 4.002, 7.037], [9.21, 1.16, 9.261], [5.102, 8.187, 11.863], [3.071, 0.876, 6.328], [10.462, 2.067, 8.796], [6.933, 8.2, 11.94], [3.437, 7.572, 12.416], [7.54, 6.926, 9.634], [4.832, 2.382, 13.496], [9.869, 6.27, 11.681], [1.71, 0.923, 11.876], [2.009, 7.63, 11.678], [7.731, 2.497, 15.508], [1.106, 8.886, 6.34], [9.419, 7.758, 11.187], [4.436, 5.568, 5.941], [0.708, 10.421, 5.88], [0.666, 2.694, 10.154], [4.964, 9.688, 5.94], [10.241, 6.297, 6.735], [1.336, 2.779, 5.837], [0.653, 10.361, 12.52], [5.269, 5.164, 11.153], [1.27, 8.89, 12.385], [3.814, 3.55, 13.173], [8.664, 0.401, 10.606], [5.248, 6.755, 11.007], [9.499, 5.24, 10.371], [2.011, 4.146, 6.469], [5.178, 8.929, 13.355], [1.316, 8.785, 7.966], [4.153, 4.334, 8.421], [2.588, 3.338, 12.107], [5.995, 3.208, 6.412], [0.04, 7.7, 5.957], [4.352, 5.691, 7.562], [0.992, 6.357, 11.886], [9.823, 10.474, 11.608], [7.597, 3.036, 6.306], [9.241, 5.176, 6.068], [2.945, 10.269, 9.405], [1.288, 2.482, 11.68], [7.916, 8.116, 10.668], [9.753, 3.099, 7.778], [0.338, 0.224, 14.059], [5.626, 4.54, 5.547], [3.855, 8.33, 7.861], [4.02, 8.399, 6.231], [4.667, 7.1, 5.495], [5.421, 1.825, 5.808], [1.115, 1.322, 7.987], [4.969, 9.376, 10.655], [2.792, 3.655, 7.822], [5.012, 0.698, 8.158], [2.661, 8.774, 8.884], [3.067, 4.83, 5.427], [4.632, 4.855, 12.612], [8.626, 5.834, 9.123], [6.348, 1.924, 16.109], [7.387, 2.481, 19.151], [2.205, 1.952, 23.572], [7.275, 5.753, 17.78], [3.868, 9.56, 19.166], [8.69, 7.046, 15.69], [7.455, 8.349, 23.144], [2.203, 5.763, 22.049], [0.454, 8.35, 23.147], [0.455, 3.099, 23.147], [7.455, 6.876, 21.756], [9.195, 0.383, 19.983], [0.454, 9.601, 21.562], [0.316, 5.917, 17.742], [0.455, 1.628, 21.757], [5.705, 7.204, 23.571], [0.455, 4.351, 21.564], [5.605, 6.941, 17.582], [9.202, 9.643, 23.518], [5.596, 0.288, 19.849], [4.085, 5.702, 17.838], [9.158, 3.867, 18.106], [9.203, 1.952, 23.57], [0.396, 2.523, 19.184], [3.955, 8.349, 23.148], [7.453, 1.626, 21.756], [5.851, 1.465, 18.117], [5.704, 5.763, 22.049], [5.691, 5.367, 19.944], [3.043, 2.597, 19.628], [5.194, 3.356, 18.096], [9.212, 8.417, 19.155], [2.204, 7.202, 23.573], [3.819, 8.222, 17.464], [5.703, 0.514, 22.046], [9.204, 7.202, 23.572], [7.551, 0.235, 17.942], [2.178, 5.568, 19.807], [3.952, 4.349, 21.566], [0.36, 9.52, 19.427], [7.454, 9.6, 21.561], [2.289, 6.723, 17.888], [3.952, 9.599, 21.563], [10.334, 4.234, 15.264], [2.202, 9.644, 23.521], [2.203, 0.514, 22.047], [0.454, 6.877, 21.758], [9.204, 0.514, 22.046], [5.704, 1.953, 23.571], [5.703, 4.395, 23.523], [1.942, 8.299, 19.102], [9.171, 5.443, 20.017], [7.454, 3.098, 23.147], [3.954, 1.627, 21.758], [8.94, 5.767, 12.866], [3.954, 6.875, 21.76], [7.452, 4.35, 21.564], [2.201, 4.394, 23.524], [7.476, 4.49, 19.385], [9.204, 5.763, 22.048], [7.57, 9.441, 19.452], [7.643, 1.421, 11.308], [2.17, 3.96, 17.762], [2.029, 1.731, 18.176], [3.895, 4.296, 19.389], [9.204, 4.392, 23.52], [2.215, 0.2, 19.836], [9.184, 1.719, 18.36], [5.705, 9.644, 23.52], [0.353, 4.533, 19.299], [9.042, 5.425, 16.536], [3.954, 3.098, 23.148], [1.469, 2.25, 15.983], [9.049, 1.874, 16.312], [3.735, 7.798, 14.784], [7.344, 7.149, 14.04], [5.901, 8.381, 18.985], [7.6, 4.128, 15.571], [8.397, 3.622, 12.341], [5.58, 6.732, 15.621], [5.289, 4.157, 15.926], [0.377, 0.344, 17.922], [5.767, 0.636, 12.632], [10.394, 2.058, 14.697], [2.196, 6.365, 15.89], [8.292, 2.102, 14.035], [6.521, 2.546, 9.742], [1.733, 4.364, 15.834], [3.306, 4.109, 14.647], [3.916, 0.581, 17.818]]}, "structure_after_r2SCAN": {"cell_angstrom": [10.5, 10.5, 29.0], "elements": "O O O O O Si O Si O O O O Si O Si O Si O Si O O O O Si O Si Si Si O Si O O O Si O Si Si O Si Si O O Si O O Si O Si O O O O O O O Si Si O O O O Si O O O O O O Si O O Si O O O O Hf O Hf Hf Hf Hf O O O O O O O Hf O O O O O O Hf O Hf Hf O O O O O O Hf O O O O Hf O Hf O O O Hf O Hf O O O O Hf O O O O O Hf Hf Hf O O Hf Hf O O Hf O Hf Hf Hf O O Ca Ca O O Ca O Ca O Ca Sn O O Ca Sn O O", "tags": "111010001010100110011111111010010001111111010010001100111010000001000010112111222221212221211121221211112122112121212222221122122212111112112112111111111111111111", "positions_angstrom": [[4.713, 1.51, 10.612], [2.333, 7.75, 10.068], [6.551, 4.508, 11.272], [7.817, 4.798, 8.193], [-0.069, 2.758, 12.702], [1.522, 1.25, 6.442], [5.402, 3.393, 7.936], [4.64, 0.647, 6.574], [7.899, 9.524, 9.798], [2.52, 8.545, 5.622], [4.312, 4.534, 9.981], [1.077, 5.396, 6.923], [4.448, 0.242, 9.722], [9.558, 6.74, 8.154], [8.636, 4.002, 7.037], [9.294, 1.054, 9.182], [5.091, 8.291, 11.85], [3.071, 0.876, 6.328], [10.462, 2.067, 8.796], [6.934, 8.246, 11.855], [3.39, 7.768, 12.413], [7.479, 6.876, 9.603], [4.894, 2.557, 13.32], [9.864, 6.303, 11.643], [1.508, 0.865, 11.824], [1.977, 7.654, 11.648], [7.456, 2.343, 15.218], [1.106, 8.886, 6.34], [9.413, 7.745, 11.037], [4.436, 5.568, 5.941], [0.708, 10.421, 5.88], [0.611, 2.738, 10.133], [4.964, 9.688, 5.94], [10.241, 6.297, 6.735], [1.336, 2.779, 5.837], [0.451, 10.288, 12.436], [5.144, 5.274, 11.232], [1.116, 8.85, 12.306], [3.692, 3.557, 13.086], [8.566, 0.358, 10.44], [5.151, 6.848, 11.021], [9.462, 5.223, 10.384], [2.011, 4.146, 6.469], [5.256, 8.956, 13.371], [1.316, 8.785, 7.966], [4.153, 4.334, 8.421], [2.458, 3.256, 12.074], [5.995, 3.208, 6.412], [0.04, 7.7, 5.957], [4.352, 5.691, 7.562], [0.995, 6.351, 11.835], [9.602, 10.406, 11.574], [7.597, 3.036, 6.306], [9.241, 5.176, 6.068], [2.93, 10.267, 9.407], [1.145, 2.433, 11.651], [7.891, 8.107, 10.572], [9.753, 3.099, 7.778], [0.121, 0.096, 13.988], [5.626, 4.54, 5.547], [3.855, 8.33, 7.861], [4.02, 8.399, 6.231], [4.667, 7.1, 5.495], [5.421, 1.825, 5.808], [1.115, 1.322, 7.987], [4.977, 9.468, 10.663], [2.792, 3.655, 7.822], [5.012, 0.698, 8.158], [2.661, 8.774, 8.884], [3.067, 4.83, 5.427], [4.298, 5.0, 12.589], [8.626, 5.834, 9.123], [6.079, 1.915, 15.923], [7.205, 2.319, 18.963], [1.937, 1.848, 23.262], [7.122, 5.631, 17.47], [3.656, 9.446, 18.882], [8.664, 7.01, 15.551], [7.186, 8.245, 22.836], [1.935, 5.659, 21.74], [0.186, 8.246, 22.838], [0.187, 2.995, 22.838], [7.187, 6.772, 21.448], [8.954, 0.281, 19.68], [0.186, 9.497, 21.253], [0.124, 5.736, 17.458], [0.187, 1.524, 21.448], [5.437, 7.1, 23.262], [0.187, 4.247, 21.255], [5.404, 6.762, 17.507], [8.934, 9.539, 23.209], [5.352, 0.188, 19.578], [3.817, 5.55, 17.52], [8.933, 3.71, 17.844], [8.935, 1.848, 23.261], [0.245, 2.398, 18.915], [3.687, 8.245, 22.839], [7.185, 1.522, 21.447], [5.531, 1.483, 17.927], [5.436, 5.659, 21.74], [5.443, 5.428, 19.593], [3.378, 2.316, 19.006], [5.32, 3.515, 17.886], [8.939, 8.35, 18.822], [1.936, 7.098, 23.264], [3.622, 8.043, 17.259], [5.435, 0.41, 21.737], [8.936, 7.098, 23.263], [7.232, 0.183, 17.652], [1.954, 5.45, 19.529], [3.684, 4.245, 21.256], [0.093, 9.411, 19.119], [7.186, 9.496, 21.252], [2.054, 6.617, 17.653], [3.684, 9.495, 21.254], [10.185, 4.061, 15.08], [1.934, 9.54, 23.212], [1.935, 0.41, 21.738], [0.186, 6.773, 21.449], [8.936, 0.41, 21.736], [5.436, 1.849, 23.262], [5.435, 4.291, 23.214], [1.689, 8.22, 18.814], [8.912, 5.329, 19.707], [7.186, 2.994, 22.838], [3.686, 1.523, 21.449], [8.948, 5.902, 12.868], [3.686, 6.772, 21.452], [7.184, 4.246, 21.255], [1.933, 4.29, 23.215], [7.201, 4.332, 19.07], [8.936, 5.659, 21.739], [7.308, 9.393, 19.147], [7.524, 1.388, 11.06], [1.986, 3.795, 17.596], [1.853, 1.573, 17.879], [3.722, 4.192, 19.068], [8.936, 4.288, 23.211], [1.97, 0.154, 19.53], [8.957, 1.602, 18.084], [5.436, 9.54, 23.211], [0.096, 4.397, 19.049], [8.86, 5.33, 16.283], [3.686, 2.994, 22.839], [1.323, 2.111, 15.824], [8.794, 1.749, 16.026], [3.677, 7.818, 14.755], [7.265, 7.44, 14.019], [5.652, 8.29, 18.774], [7.495, 3.998, 15.138], [8.257, 3.799, 12.567], [5.496, 6.708, 15.524], [5.228, 4.223, 15.639], [0.126, 0.235, 17.608], [5.877, 0.733, 12.624], [10.239, 1.927, 14.588], [1.992, 6.264, 15.65], [7.887, 1.82, 13.758], [6.344, 2.762, 9.897], [1.564, 4.278, 15.678], [3.17, 3.909, 14.607], [3.698, 0.338, 17.453]]}, "run_times": ["melt and quench of 2 cells with the learned potential PET-MAD, 64 runs (162 atoms): 1,901 to 6,134 s each on 4 vCPUs (AMD EPYC, Intel Xeon).", "r²SCAN relaxation, 128 runs (162 atoms): 123 to 1,045 s each on 16 vCPUs (AMD EPYC, Intel Xeon).", "HSE06 single point, 4 runs (162 atoms): 644 to 1,051 s each on 16 vCPUs (Intel Xeon)."]}